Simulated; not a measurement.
{"formula": "YFe2Co2", "space_group": "I4/mmm", "property": "orbital make-up of the electronic states", "method": {"name": "r²SCAN, with Löwdin's projections of the states", "program": "our DFT code", "known_error": "In our tests on 61 crystals, our DFT code and VASP agreed within 0.05 eV on a centre and 1 point on a share nine times in ten, but another choice of orbitals often changes a share by 10 to 60% of itself, and typically moves a centre by 0.1 eV, or by 0.3 for an early metal's d and 0.7 for a metal's p."}, "notes": ["Our DFT code projects the states on free atoms' orbitals, made orthogonal by Löwdin's method, and our own script averages over energy, so counts and shares are approximate.", "A shell's centre is the mean energy of the middle 80% of its filled states, over all its element's atoms, and its marks are the means around their 10% and 90% points. Its count includes its share of the bonds, so a formally empty shell has one too.", "Energies are from the Fermi level, and states are counted down to −12 eV, or −17 for Y 4d. A shell may have gaps between its marks, so its centre is a mean and needn't be a level. Weight in a distant band can pull a mark far out, and the centre too.", "Densities of states are of both spins, and are converged to about 5%, except beside narrow peaks and in dips. Those at the Fermi level are averaged over about 0.1 eV, so beside a steep edge they take in its tail.", "The rest of the states lies in shells that aren't named, such as most elements' outer s, or in no orbital, as between the atoms. Most metals' empty p shells aren't projected on, so their neighbours' counts and shares take in part of that weight.", "The d shell of Y is wide enough to take in part of the neighbours' states, so its weight in the filled states and at the Fermi level can be too high.", "The remaining notes are on the crystal's structure and ground state.", "r²SCAN puts the magnetic metals Cr, Fe and Co too low in energy beside many of their compounds, so one that has been made can seem unstable, most of all where that element is among its competing phases.", "r²SCAN can give a metal moments that are too large, or that the real one lacks, and can choose the wrong order."], "structure": {"cell": {"a": 3.926, "c": 9.807}, "sites": [["Y", "2a", 0, 0, 0], ["Fe", "4d", 0, 0.5, 0.25], ["Co", "4e", 0, 0, 0.3843]], "relaxed_in": "r²SCAN", "starting_structure": "a calculated one from the Alexandria database"}, "values": {"filled_shells": {"Y 4d": {"electrons_per_atom": 2.3, "centre_eV": -2.33, "lower_mark_eV": -4.5, "upper_mark_eV": -0.4}, "Fe 3d": {"electrons_per_atom": 6.7, "centre_eV": -2.63, "lower_mark_eV": -4.3, "upper_mark_eV": -0.9}, "Co 3d": {"electrons_per_atom": 7.9, "centre_eV": -2.1, "lower_mark_eV": -3.8, "upper_mark_eV": -0.9}}, "states_at_the_fermi_level_per_eV_per_atom": 0.56, "mean_states_per_eV_per_atom_in_ranges_from_the_fermi_level": {"−1.5 to 0 eV": 1.36, "−0.3 to 0 eV": 0.62, "0 to 0.3 eV": 0.45, "0 to 1.5 eV": 0.72}, "shares_at_the_fermi_level_percent": {"Fe 3d": 28, "Y 4d": 23, "Co 3d": 22, "the rest": 28}, "states_at_the_fermi_level_per_eV_per_atom_of_its_element": {"Y 4d": 0.64, "Fe 3d": 0.39, "Co 3d": 0.3}}, "ground_state": {"method": "r²SCAN", "program": "our DFT code", "energy_above_hull_meV_per_atom": 137, "magnetic_order": "ferromagnetic"}, "notes_on_the_results": {"notes": ["Within 1.5 eV of the Fermi level the density of states, per eV and atom and averaged over about 0.1 eV, is highest (2.76) at −1.25 eV. It stays above half of that from −2.48 to −0.93 eV, which reaches beyond those 1.5 eV. Within 1.5 eV of the Fermi level it is lowest (0.43) at +0.20 eV."]}, "run_times": {"this_property": ["Our DFT code, r²SCAN single point with density of states (5 atoms, 10×10×10 k-mesh, 18×18×18 k-mesh for the density of states, spin-polarised): 32 s on 16 vCPUs (AMD EPYC)."]}}